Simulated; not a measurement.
{"formula": "Rb2TlPuCl6", "space_group": "P2_1/c", "property": "relaxed structure and formation energy", "method": {"name": "r²SCAN+rVV10", "program": "dft", "known_error": "On compounds of Pa to Cm in our tests, with or without rVV10, it missed over 50 measured formation enthalpies by 0.07 to 0.08 eV per atom and 147 volumes by 2.2% on average."}, "notes": ["A learned potential took the relaxation's first steps, and DFT finished it. No distortion of lower symmetry was looked for, except any that an order of spins or orbitals brings, so the crystal may be unstable against one.", "The values with spin–orbit coupling rest on a further run, with no atom moved and the spins started along c. All the others leave it out. With Pa to Cm we haven't tested the coupling's effect on the formation energy against measurement, and it can differ much between functionals and between programs.", "The hull is built from a list of measured and predicted phases of these elements, in the same method. Most of those were relaxed by a learned potential and then loosely by DFT, which in a few left the potential's cell as it was.", "In our tests the cohesive energies of Th to Cm missed by up to 1 eV per atom.", "Without spin–orbit coupling, which lowers free atoms of Tl, Pb, Bi and Po, the cohesive energy is too high.", "The density takes Pu's mass number as 244.", "A label such as Cl1 counts that element's sites, in the structure's order.", "The formation energy is relative to bcc Rb, hcp Tl, distorted δ-Pu (not its usual form, antiferromagnetic in r²SCAN+rVV10, unlike the real metal) and Cl₂ molecules.", "Our list of phases has no other structure of this formula, so none was compared.", "A partly filled 5f shell has several states in r²SCAN, and a calculation can end in one that is up to 0.1 eV per atom above the lowest, with another gap and another ranking of the magnetic orders.", "The moments on plutonium are the spins alone, without the orbital moment, which opposes the spin and is usually as large or larger. The real moments on plutonium, and their order, may be quite different, or they may vanish. With five 5f electrons plutonium's real moment is about 1 μB at most, and with six it is zero, so a larger spin here doesn't mean a larger real moment.", "Plutonium has no stable isotope, so this crystal is radioactive.", "With spin–orbit coupling a gap in r²SCAN+rVV10 is usually too narrow, so it needn't be nearer the real one than the gap without.", "r²SCAN+rVV10 can choose the wrong magnetic order, or give one to a crystal that really has none."], "caution": "Some of these results are doubtful; see the notes after them.", "structure": {"cell": {"a": 7.454, "b": 8.258, "c": 12.727, "beta": 122.38}, "sites": [["Rb", "4e", 0.2083, 0.0861, 0.7463], ["Tl", "2a", 0, 0, 0], ["Pu", "2d", 0.5, 0, 0.5], ["Cl", "4e", 0.1506, 0.1697, 0.4498], ["Cl", "4e", 0.2701, 0.7176, 0.4306], ["Cl", "4e", 0.3969, 0.0533, 0.2644]], "relaxed_in": "r²SCAN+rVV10", "before_relaxation": {"source": "a calculated one from the Alexandria database", "space_group": "P2_1/c", "cell": {"a": 7.772, "b": 8.257, "c": 13.533, "beta": 124.58}, "sites": [["Rb", "4e", 0.2244, 0.07, 0.7499], ["Tl", "2a", 0, 0, 0], ["Pu", "2d", 0.5, 0, 0.5], ["Cl", "4e", 0.1622, 0.1822, 0.4421], ["Cl", "4e", 0.265, 0.7237, 0.4356], ["Cl", "4e", 0.39, 0.0504, 0.2717]]}}, "values": {"formation_energy_eV_per_atom": -2.171, "energy_above_hull_meV_per_atom": 46, "cohesive_energy_eV_per_atom": 3.73, "band_gap_eV": 1.13, "gap_is_direct": true, "least_direct_gap_eV": 1.13, "density_g_per_cm3": 4.18, "volume_Å3_per_atom": 33.08, "magnetic_order": "ferromagnetic", "kind_of_order_is_decided_in_this_method": false, "net_moment_μB_per_formula_unit": 5.0, "formation_energy_with_spin_orbit_eV_per_atom": -2.142, "band_gap_with_spin_orbit_eV": 0.89, "dimensions_of_bonding": 3, "is_polar": false, "nearest_neighbours_Å": {"Pu–Cl": 2.7, "Tl–Cl": 3.1, "Rb–Cl": 3.23}, "neighbours": {"Rb": "8 Cl at 3.23 to 4.01 Å [1 more Cl at 4.59 Å]", "Tl": "6 Cl (2 at 3.10, 2 at 3.14 and 2 at 3.16 Å) [TlCl₆ octahedron, angles 82 to 98°]", "Pu": "6 Cl (2 at 2.70, 2 at 2.72 and 2 at 2.74 Å) [PuCl₆ octahedron]", "Cl1": "1 Pu at 2.72 Å, 1 Tl at 3.14 Å and 3 Rb (1 at 3.27, 1 at 3.49 and 1 at 3.63 Å)", "Cl2": "1 Pu at 2.74 Å, 1 Tl at 3.16 Å and 3 Rb (1 at 3.29, 1 at 3.44 and 1 at 4.01 Å)", "Cl3": "1 Pu at 2.70 Å, 1 Tl at 3.10 Å and 2 Rb at 3.23 and 3.25 Å"}, "lowest_mixture_of_other_formulas": [{"formula": "Rb2PuCl5", "space_group": "Pnma", "share_of_atoms": 0.8, "formation_energy_eV_per_atom": -2.468, "structure_is_from": "the Materials Project"}, {"formula": "TlCl", "space_group": "Pm-3m", "share_of_atoms": 0.2, "formation_energy_eV_per_atom": -1.214, "structure_is_from": "the Materials Project"}], "energy_above_that_mixture_meV_per_atom": 46}, "notes_on_the_results": {"notes": ["Through its 6 Cl, Tl shares corners with 6 Pu. Through its 6 Cl, Pu shares corners with 6 Tl. That count leaves out Rb.", "The magnetic order is undecided, since the lowest states are too close to rank with confidence. The spins lie 7.4 Å or more apart and hardly couple, so they would be paramagnetic at all but the lowest temperatures.", "The band gap is direct, at Γ. Both edges of the gap belong to the majority spin. r²SCAN puts the filled 5f levels of plutonium too high and the empty ones too low, so the real gap may be much wider than r²SCAN's, as it was by 1.5 to 2 eV in our tests of three dioxides."]}, "run_times": {"relaxation_and_ground_state": ["The learned potential PET-OMat, first guess at the structure, which DFT may not use (20 atoms): 9 s on 4 vCPUs (AMD EPYC).", "r²SCAN+rVV10 single point, 10 runs (spin-polarised): from 42 s (20 atoms, 16 k-points, light settings) to 13 min (20 atoms, 18 k-points) on 16 vCPUs, summing to 30 min.", "r²SCAN+rVV10 relaxation, 3 runs (20 atoms, spin-polarised): from 8.1 min (60 k-points, 6 steps) to 12 min (18 k-points, 13 steps) on 16 vCPUs (Intel Xeon), summing to 29 min.", "r²SCAN+rVV10 single point with band energies, 3 runs (20 atoms, spin-polarised): from 1.7 min (60 k-points, bands at 27 k-points) to 3.5 min (60 k-points, bands at 69 k-points) on 16 vCPUs (Intel Xeon), summing to 7.3 min.", "r²SCAN+rVV10+SOC single point with band energies, 2 runs (20 atoms, 12 k-points): 5.0 min (bands at 14 k-points) and 24 min (with a search for the band edges over many further k-points) on 16 vCPUs (Intel Xeon).", "Together these used 25 vCPU-hours."]}}